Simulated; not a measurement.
{"formula": "PaRuV2O8", "space_group": "Cmmm", "property": "effective masses", "method": {"name": "r²SCAN+U without spin–orbit coupling or phonons, as the bare bands' conductivity masses, averaged over each edge's carriers at 300 K", "program": "The DFT code and BoltzTraP2 26.3.1", "known_error": "We have no test on magnets or on bands as narrow as its electrons', whose masses depend strongly on the functional and the U, and whose real carriers often hop as small polarons."}, "notes": ["A carrier's mass is the harmonic mean over directions.", "The distance to the next band is the least at one k-point, among the states within 0.1 eV of the edge.", "The masses are averaged over magnetic domains.", "The moments are held in their order, which a real crystal may have lost at 300 K. Another order, even of nearly the same energy, can halve or double a heavy mass.", "These masses can depend strongly on the U, and with the same U two codes differed by a quarter in one of our tests. Real carriers in such a crystal may hop as small polarons, which are left out.", "In reality an actinide's 5f bands are much changed by spin–orbit coupling and by correlation, which are left out, so the figures for any edge that is made of them are only a rough guide.", "The remaining notes are on the crystal's structure and ground state.", "Few compounds of Pa have been made, so a missing competing phase is likelier than usual.", "The magnetic orders were compared without spin–orbit coupling, which is strong on Ru, and can change which is lowest.", "r²SCAN+U can choose the wrong magnetic order, or give one to a crystal that really has none."], "caution": "Some of these results are doubtful; see the notes after them.", "values": {"electron_mass_mₑ": 8.1, "electron_masses_by_direction_mₑ": {"along b": 5.2, "along a": 6.3, "along c": 46}, "electron_density_of_states_mass_mₑ": 9.8, "effective_density_of_conduction_states_at_300_K_per_cm3": 7.8e+20, "distance_to_the_next_conduction_band_of_its_spin_eV": 0.09, "hole_mass_mₑ": 2.0, "hole_masses_by_direction_mₑ": {"along b": 0.94, "along a": 4.0, "along c": 5.6}, "hole_density_of_states_mass_mₑ": 3.6, "effective_density_of_valence_states_at_300_K_per_cm3": 1.7e+20, "distance_to_the_next_valence_band_of_its_spin_eV": 0.3}, "structure": {"cell": {"a": 6.647, "b": 6.67, "c": 6.134}, "sites": [["Pa", "2a", 0, 0, 0], ["Ru", "2d", 0, 0, 0.5], ["V", "4l", 0, 0.5, 0.2671], ["O", "4g", 0.3168, 0, 0], ["O", "4h", 0.3029, 0, 0.5], ["O", "8n", 0, 0.2188, 0.2707]], "relaxed_in": "r²SCAN+U (U = 1 eV on V)", "starting_structure": "a calculated one from the Alexandria database"}, "ground_state": {"method": "r²SCAN+U", "program": "dft", "energy_above_hull_meV_per_atom": 59, "magnetic_order": "antiferromagnetic"}, "notes_on_the_results": {"notes": ["The gap of these bands, 0.36 eV, is well under HSE06's, 1.56, but HSE06 can overstate the gaps of such compounds, so either may be the nearer.", "The real crystal may be a metal, without these band edges.", "The magnetic cell is twice as large as the crystal's primitive cell. That folds the bands, so the next band can be the same one, brought from another wavevector.", "The remaining notes are on the crystal's structure and ground state.", "In its magnetic order, a distortion shifts atoms by up to 0.02 Å, which is averaged out in the structure that is given.", "The crystal has moments on Ru, which has no U, and in our tests on such compounds the gap in r²SCAN+U was typically a third of HSE06's."]}, "run_times": {"this_property": ["r²SCAN+U single point with band energies, 6 runs (24 atoms, 128 k-points, spin-polarised): from 81 s (bands at 2 k-points) to 4.6 min (bands at 320 k-points) on 16 vCPUs (Intel Xeon), summing to 16 min.", "BoltzTraP2, band interpolation and Boltzmann transport (24 atoms, 12 bands, 627 irreducible k-points): 9 s on 4 vCPUs (AMD EPYC).", "Together these used 4.3 vCPU-hours."]}}